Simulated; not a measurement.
{"formula": "Cu2FeInTe4", "space_group": "I-4", "property": "magnetic ground state among collinear orders", "method": {"name": "r²SCAN+rVV10", "program": "dft", "known_error": "On insulators without a U in our tests, it told rightly whether a magnet has a net moment or is an antiferromagnet in 124 of 135, missed measured ordered moments by 0.4 μB on average, and gave an order to 9 of 22 that really have none. Its competing phases and elements may have used any of our builds. Put on one zero, their energies agreed within 0.13 meV per atom in nine of ten, but about one magnetic run in fifty ended in another state."}, "notes": ["The moments are spins alone, and a site's is that within a sphere whose radius is about 0.4 of its atom's shortest bond.", "A label such as Cu2 counts that element's sites, in the structure's order.", "The values with spin–orbit coupling rest on a further run, with no atom moved and the spins started along c. All the others leave it out."], "caution": "Some of these results are doubtful; see the notes after them.", "structure": {"cell": {"a": 6.065, "c": 12.129}, "sites": [["Cu", "2a", 0, 0, 0], ["Cu", "2c", 0, 0.5, 0.25], ["Fe", "2b", 0, 0, 0.5], ["In", "2d", 0, 0.5, 0.75], ["Te", "8g", 0.2345, 0.2702, 0.382]], "relaxed_in": "r²SCAN+rVV10", "starting_structure": "a calculated one from the Alexandria database"}, "values": {"magnetic_order": "antiferromagnetic", "kind_of_order_is_decided_in_this_method": true, "net_moment_μB_per_formula_unit": 0.0, "site_moments_μB": {"Cu2": [0.04, -0.04], "Fe": [3.48, -3.48], "Te": [0.05, -0.05]}, "with_spin_orbit": {"sizes_of_spin_moments_μB": {"Fe": 3.47}}, "without_it_on_the_same_k_points": {"sizes_of_spin_moments_μB": {"Fe": 3.48}}, "list_of_orders": [{"order": "the ground state's order (spins opposed in half of the Fe–Fe pairs at 6.05 Å and half at 7.43 Å)", "energy_meV_per_magnetic_atom": -80}, {"order": "spins opposed in none of the Fe–Fe pairs at 6.05 Å and all at 7.43 Å", "energy_meV_per_magnetic_atom": -57}, {"order": "spins opposed in all of the Fe–Fe pairs at 6.05 Å and half at 7.43 Å", "energy_meV_per_magnetic_atom": -25}, {"order": "parallel spins", "energy_meV_per_magnetic_atom": 0}]}, "ground_state": {"method": "r²SCAN+rVV10", "program": "dft", "energy_above_hull_meV_per_atom": 56}, "notes_on_the_results": {"notes": ["By their coarse meshes of k-points, the list's energies can be several meV off.", "Spins are opposed in half of the Fe–Fe pairs at 6.07 Å and in half at 7.43 Å. The spins form alternating (101) layers, 5.4 Å apart. With its spins parallel, the net moment is 3.96 μB per formula unit, which counts the spin outside the spheres too.", "This is the lowest state found from seven collinear starts. The list's distances and energies, per Fe, are from rougher runs with fewer k-points, on the structure relaxed from parallel spins. With the two compared states relaxed and with the full k-points, this state lies 87 meV per Fe below parallel spins. The list leaves out the state without moments, which lies at +1675.", "Calculated moments can open a gap as narrow as this crystal's in one that is really a metal, as r²SCAN's do in TaSe₂, though a real gap may also be wider."]}}